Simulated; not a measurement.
{"material": "amorphous SiO₂/largely crystalline HfO₂ with an oxide layer of Yb", "family": "dipole layers between amorphous silica and largely crystalline hafnia", "design": {"dopant": "Yb", "codopant": null, "share": 50}, "added_cations_1e14_per_cm2": {"Yb": 7.26}, "method": "Learned potentials made this structure. NEP89 quenched the two films, and PET-MAD relaxed them, and then, with every mass set to 25 u, melted the middle of the stack at 5000 K, held it at 3200 K for 4.5 ps, cooled it to 1400 K in 9 ps and then to 100 K, and relaxed it. r²SCAN in VASP at 420 eV (PAW, Γ point, dipole correction) then relaxed it for up to 12 steps, towards 0.12 eV/Å. Atoms tagged 0 stayed where the potentials put them, and those tagged 2 moved as one body. A threshold shift is the vacuum step of a blank, which is the same stack with a layer of HfO₂, less this stack's. The learned potential is poor for open 4f shells, so it melted Lu in place of Yb, and only the DFT relaxation tells the two apart. There Yb is trivalent, with its 4f electrons held in the core, so their levels are left out of the gap. Our DFT code has no PAW file of Eu, Gd or Yb with 4f in the core, so VASP calculated these cells. The undoped ones are our DFT code's.", "check_against_measurements": "This method missed its check: for six elements, differences between mean shifts were 0.32 V off, where 0.25 was allowed and predicting no change gives 0.44. That supports a large change's direction, and not its size. The other quantities are unchecked. No measured shift was compared for Yb.", "limits": "There is no silicon channel, gate metal or fixed charge, and the layer was put at the interface by hand. The potentials have no explicit long-range electrostatics. PET-MAD's energies favour large dipoles more than r²SCAN's do, so it probably exaggerates differences between layers. The slab's free faces can set its gap. The melt's height is fixed by an assumed volume for each oxide, which the added thickness mostly repeats.", "note": "This is one small glass. Its step scatters from glass to glass by 0.6 to 1.2 V, depending on the layer, so only the mean of many is a prediction. A state's shares are of its weight inside VASP's PAW spheres, and another division would give other shares.", "zero_of_the_shifts": "The blank only adds HfO₂ to HfO₂, which should shift nothing, yet its vacuum step lies 0.26 ± 0.05 V from that of the stack with no layer, for an unknown cause. So the zero of these shifts is unsure by about that much, and those from the blank were mostly more negative than the measured ones.", "threshold_shift_of_all_cells_V": {"mean": -0.272, "standard_error": 0.088, "cells": 127, "mean_from_the_stack_with_no_layer": -0.004}, "r2SCAN": {"vacuum_step_hafnia_less_silica_eV": -0.446, "slab_gap_eV": 4.112, "highest_filled_state_shares": {"O": 0.94, "Si": 0.0, "Hf": 0.06, "Yb": 0.0}, "lowest_empty_state_shares": {"O": 0.18, "Si": 0.01, "Hf": 0.65, "Yb": 0.16}, "threshold_shift_V": -1.379, "largest_force_left_eV_per_angstrom": 0.208, "dopants": {"Yb": {"effective_coordination_number": 5.07, "oxygen_bond_angstrom": 2.181, "share_of_its_oxygens_on_Si": 0.44, "share_of_its_oxygens_on_Hf": 0.63}}, "Si_O_Si_bridges": 41, "oxygens_on_one_Si": 14, "O_O_bonds": 0}, "structure_from_the_learned_potentials": {"cell_angstrom": [10.5, 10.5, 29.0], "elements": "O Si O O O O O O Si Si O O O Si O O O Si O O Si O O O Si Si O Si Si Si Si O O O O O O Si Si O Si O Si O O O O O Si Si O O O Si O O O Si O O Si O Si O O Si Si O O O O O Hf O O O Hf O O O O O O O O O Hf O Hf O O O O O O O Hf O O O O O Hf O Hf O O O Hf O Hf Hf Hf O O O Hf O Hf Hf O O O Hf Hf O Hf O Hf O O Hf O O O Hf O Hf Hf Hf O Hf O O O Yb Yb O Yb Yb O O O Yb O O O O Yb O Yb O Yb O", "tags": "11000011000111110101000110110001100010001001010111000100100101010110100021211122221122221212212211122111121222221212111121122122212211111212211111111111111111111111", "positions_angstrom": [[0.847, 4.678, 11.628], [0.764, 1.227, 9.307], [7.84, 9.416, 5.682], [8.157, 5.403, 7.471], [1.144, 0.239, 5.928], [3.814, 4.537, 5.669], [6.594, 8.692, 10.269], [6.594, 0.816, 9.766], [5.002, 1.686, 6.204], [2.759, 5.348, 6.632], [5.724, 2.92, 5.458], [2.142, 9.96, 16.278], [4.266, 9.916, 9.84], [3.061, 10.053, 10.922], [0.026, 7.605, 12.632], [2.721, 5.184, 13.469], [7.448, 3.324, 8.979], [10.119, 3.85, 10.976], [1.737, 1.59, 8.05], [2.169, 8.678, 11.329], [8.158, 5.497, 5.843], [0.932, 2.723, 5.73], [3.029, 6.828, 6.05], [9.366, 4.794, 9.896], [9.033, 7.476, 13.375], [9.995, 9.21, 8.734], [7.87, 7.444, 12.26], [2.2, 4.072, 12.398], [6.322, 9.556, 6.248], [4.019, 7.942, 6.666], [8.679, 4.283, 8.521], [5.172, 5.556, 10.042], [6.629, 9.752, 12.641], [1.177, 5.092, 6.53], [6.14, 9.698, 7.866], [0.122, 8.522, 5.685], [0.545, 10.102, 12.71], [4.744, 5.787, 8.528], [5.435, 4.437, 5.912], [9.903, 0.354, 8.783], [6.531, 8.337, 11.874], [5.652, 0.36, 5.587], [0.051, 3.935, 6.308], [5.657, 4.693, 12.482], [9.838, 3.474, 7.703], [5.361, 2.964, 10.309], [8.956, 8.503, 7.721], [1.821, 0.468, 10.314], [0.558, 8.823, 11.663], [6.215, 2.267, 9.139], [4.578, 7.365, 8.102], [5.369, 8.294, 5.834], [9.338, 4.465, 5.354], [3.085, 0.862, 16.49], [8.583, 6.984, 5.443], [2.973, 9.179, 6.575], [0.175, 2.426, 10.287], [1.333, 9.26, 6.532], [5.412, 1.902, 7.749], [3.346, 3.995, 11.28], [9.041, 8.372, 6.1], [3.676, 0.01, 12.365], [1.845, 1.586, 6.431], [8.771, 8.602, 14.519], [5.596, 4.886, 7.475], [4.917, 4.311, 11.091], [5.877, 9.882, 9.448], [3.397, 1.702, 6.021], [10.112, 8.786, 10.321], [3.217, 5.222, 8.214], [0.969, 8.95, 8.089], [6.674, 5.241, 5.214], [6.385, 7.729, 23.36], [4.711, 8.851, 14.609], [10.341, 5.99, 23.733], [8.919, 2.546, 20.146], [4.814, 0.653, 19.522], [6.322, 2.006, 19.463], [2.283, 9.486, 23.78], [5.088, 9.478, 23.729], [2.602, 4.231, 21.956], [10.382, 4.242, 21.77], [6.209, 7.059, 18.712], [10.301, 3.221, 18.024], [2.284, 5.981, 23.774], [7.857, 0.732, 21.969], [6.383, 0.729, 23.356], [7.529, 9.483, 23.786], [4.357, 7.608, 19.426], [10.388, 0.733, 21.773], [4.2, 0.538, 17.623], [10.334, 2.494, 23.724], [2.607, 0.731, 21.965], [3.9, 9.436, 20.149], [5.138, 7.723, 21.771], [7.86, 7.736, 21.975], [5.437, 0.362, 13.765], [2.295, 5.792, 16.6], [6.45, 10.458, 15.523], [5.131, 4.228, 21.764], [2.277, 2.485, 23.775], [8.53, 1.157, 17.48], [5.22, 3.932, 19.645], [3.878, 2.44, 20.06], [6.52, 5.135, 17.095], [10.39, 7.747, 21.78], [1.683, 2.696, 13.053], [7.854, 4.237, 21.963], [3.722, 5.98, 22.247], [7.525, 2.483, 23.775], [8.972, 5.986, 22.259], [1.134, 4.235, 23.353], [2.205, 7.825, 16.823], [5.137, 0.725, 21.768], [4.822, 4.375, 17.744], [5.087, 5.974, 23.725], [0.43, 7.116, 19.723], [2.33, 2.249, 16.879], [5.757, 8.644, 16.302], [1.511, 4.04, 17.325], [5.082, 2.481, 23.722], [9.773, 7.846, 18.333], [6.507, 9.868, 19.188], [1.14, 7.736, 23.363], [1.134, 0.735, 23.358], [4.024, 5.786, 20.102], [3.723, 9.482, 22.252], [7.53, 5.979, 23.784], [8.967, 2.486, 22.25], [8.948, 6.284, 20.141], [10.339, 9.494, 23.744], [3.718, 2.482, 22.245], [6.074, 6.689, 15.718], [2.158, 7.711, 18.876], [9.349, 1.609, 14.728], [9.2, 4.383, 19.298], [0.447, 7.599, 15.923], [6.38, 4.23, 23.352], [8.031, 0.916, 19.377], [8.976, 9.486, 22.264], [2.608, 7.734, 21.968], [7.868, 8.178, 19.142], [8.648, 5.272, 17.343], [8.881, 9.631, 20.116], [2.607, 7.58, 14.628], [9.115, 3.104, 16.286], [4.464, 6.638, 13.909], [3.693, 0.875, 14.953], [1.052, 5.96, 14.596], [8.485, 10.403, 15.732], [7.103, 4.419, 19.021], [0.687, 5.299, 19.034], [4.19, 8.145, 17.413], [10.435, 1.651, 12.956], [7.178, 3.937, 15.59], [7.727, 8.656, 17.09], [9.149, 3.3, 12.175], [9.226, 6.09, 14.222], [2.566, 9.638, 14.087], [5.209, 7.52, 12.246], [7.287, 3.733, 13.426], [0.413, 4.181, 15.681], [9.023, 7.107, 16.276], [6.339, 1.99, 13.381]]}, "structure_after_r2SCAN": {"cell_angstrom": [10.5, 10.5, 29.0], "elements": "O Si O O O O O O Si Si O O O Si O O O Si O O Si O O O Si Si O Si Si Si Si O O O O O O Si Si O Si O Si O O O O O Si Si O O O Si O O O Si O O Si O Si O O Si Si O O O O O Hf O O O Hf O O O O O O O O O Hf O Hf O O O O O O O Hf O O O O O Hf O Hf O O O Hf O Hf Hf Hf O O O Hf O Hf Hf O O O Hf Hf O Hf O Hf O O Hf O O O Hf O Hf Hf Hf O Hf O O O Yb Yb O Yb Yb O O O Yb O O O O Yb O Yb O Yb O", "tags": "11000011000111110101000110110001100010001001010111000100100101010110100021211122221122221212212211122111121222221212111121122122212211111212211111111111111111111111", "positions_angstrom": [[0.724, 4.589, 11.772], [0.747, 1.229, 9.286], [7.84, 9.416, 5.682], [8.157, 5.403, 7.471], [1.144, 0.239, 5.928], [3.814, 4.537, 5.669], [6.416, 8.623, 10.194], [6.529, 0.789, 9.779], [5.002, 1.686, 6.204], [2.759, 5.348, 6.632], [5.724, 2.92, 5.458], [1.765, 9.747, 15.939], [4.147, 9.9, 9.698], [2.956, 9.94, 10.806], [-0.145, 7.386, 12.452], [2.657, 4.871, 13.487], [7.448, 3.324, 8.979], [10.042, 3.792, 10.979], [1.737, 1.59, 8.05], [2.044, 8.561, 11.207], [8.158, 5.497, 5.843], [0.932, 2.723, 5.73], [3.029, 6.828, 6.05], [9.357, 4.798, 9.902], [8.813, 7.223, 13.107], [9.995, 9.21, 8.734], [7.672, 7.239, 11.979], [2.135, 3.856, 12.35], [6.322, 9.556, 6.248], [4.019, 7.942, 6.666], [8.679, 4.283, 8.521], [5.128, 5.527, 10.04], [6.458, 9.558, 12.602], [1.177, 5.092, 6.53], [6.14, 9.698, 7.866], [0.122, 8.522, 5.685], [0.398, 9.913, 12.628], [4.744, 5.787, 8.528], [5.435, 4.437, 5.912], [9.903, 0.354, 8.783], [6.33, 8.183, 11.769], [5.652, 0.36, 5.587], [0.051, 3.935, 6.308], [5.434, 4.619, 12.472], [9.838, 3.474, 7.703], [5.33, 2.957, 10.284], [8.956, 8.503, 7.721], [1.727, 0.405, 10.291], [0.435, 8.653, 11.585], [6.208, 2.254, 9.142], [4.578, 7.365, 8.102], [5.369, 8.294, 5.834], [9.338, 4.465, 5.354], [2.698, 0.642, 16.179], [8.583, 6.984, 5.443], [2.973, 9.179, 6.575], [0.173, 2.45, 10.218], [1.333, 9.26, 6.532], [5.412, 1.902, 7.749], [3.196, 3.932, 11.135], [9.041, 8.372, 6.1], [3.592, -0.165, 12.233], [1.845, 1.586, 6.431], [8.515, 8.324, 14.252], [5.596, 4.886, 7.475], [4.775, 4.272, 11.036], [5.782, 9.87, 9.42], [3.397, 1.702, 6.021], [9.992, 8.708, 10.266], [3.217, 5.222, 8.214], [0.969, 8.95, 8.089], [6.674, 5.241, 5.214], [5.868, 7.442, 22.966], [4.467, 8.674, 14.494], [9.824, 5.704, 23.34], [8.444, 2.236, 19.776], [4.359, 0.357, 19.18], [5.862, 1.71, 19.112], [1.766, 9.2, 23.387], [4.571, 9.191, 23.336], [2.085, 3.945, 21.563], [9.865, 3.956, 21.376], [5.836, 6.788, 18.362], [9.943, 2.971, 17.761], [1.767, 5.694, 23.381], [7.34, 0.446, 21.575], [5.866, 0.443, 22.963], [7.012, 9.196, 23.393], [3.948, 7.33, 19.094], [9.871, 0.447, 21.38], [3.795, 0.254, 17.298], [9.816, 2.207, 23.33], [2.09, 0.445, 21.572], [3.435, 9.156, 19.79], [4.621, 7.437, 21.378], [7.343, 7.45, 21.582], [5.226, 0.211, 13.647], [1.922, 5.545, 16.369], [6.2, 10.287, 15.388], [4.614, 3.942, 21.37], [1.76, 2.199, 23.382], [8.192, 0.91, 17.178], [4.801, 3.617, 19.286], [3.423, 2.152, 19.683], [6.171, 4.912, 16.861], [9.873, 7.461, 21.387], [1.597, 2.432, 12.846], [7.337, 3.951, 21.57], [3.205, 5.694, 21.853], [7.008, 2.196, 23.381], [8.455, 5.7, 21.866], [0.617, 3.948, 22.96], [1.85, 7.559, 16.514], [4.62, 0.438, 21.375], [4.459, 4.126, 17.408], [4.57, 5.687, 23.332], [0.084, 6.836, 19.415], [1.935, 2.014, 16.572], [5.458, 8.515, 16.218], [1.137, 3.811, 17.047], [4.566, 2.195, 23.329], [9.451, 7.556, 18.022], [6.017, 9.555, 18.665], [0.623, 7.45, 22.97], [0.617, 0.449, 22.964], [3.582, 5.51, 19.73], [3.206, 9.195, 21.858], [7.012, 5.693, 23.391], [8.45, 2.2, 21.856], [8.514, 6.023, 19.778], [9.822, 9.208, 23.351], [3.201, 2.196, 21.852], [5.82, 6.52, 15.541], [1.769, 7.44, 18.561], [9.093, 1.358, 14.505], [8.825, 4.095, 19.018], [0.121, 7.297, 15.589], [5.863, 3.944, 22.958], [7.553, 0.626, 19.001], [8.459, 9.2, 21.87], [2.091, 7.448, 21.575], [7.536, 7.82, 18.806], [8.295, 5.018, 17.117], [8.356, 9.349, 19.759], [2.361, 7.316, 14.402], [8.766, 2.833, 16.045], [4.302, 6.451, 13.824], [3.416, 0.688, 14.704], [0.798, 5.689, 14.294], [8.24, 10.118, 15.456], [6.698, 4.13, 18.74], [0.316, 5.027, 18.763], [3.805, 7.861, 17.115], [10.299, 1.462, 12.835], [6.88, 3.738, 15.349], [7.473, 8.374, 16.791], [9.021, 3.128, 12.061], [8.942, 5.798, 13.892], [2.421, 9.37, 13.861], [4.996, 7.383, 12.133], [7.089, 3.567, 13.248], [0.048, 3.946, 15.396], [8.702, 6.788, 15.968], [6.116, 1.827, 13.167]]}, "run_times": ["melt and quench of 2 cells with the learned potential PET-MAD, 64 runs (164 atoms): 2,050 to 5,884 s each on 4 vCPUs (AMD EPYC, Intel Xeon).", "r²SCAN relaxation in VASP, 128 runs (164 atoms): 921 to 14,231 s each on 16 vCPUs (AMD EPYC, Intel Xeon).", "HSE06 single point in VASP, 4 runs (164 atoms): 1,206 to 1,840 s each on 16 vCPUs (AMD EPYC)."]}